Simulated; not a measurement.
{"formula": "PdAg2Zn3", "space_group": "P4/mmm", "property": "plasma frequency and Fermi velocity", "method": {"name": "r²SCAN", "program": "The DFT code and BoltzTraP2 26.3.1", "known_error": "In our tests on 28 metals, its plasma frequencies missed the measured ones by 13% in the median and were mostly too high, most of all in the magnets Fe and FeSn, at 1.7 and 2.6 times the measured."}, "notes": ["BoltzTraP2 interpolated the bands from 1360 irreducible k-points. The sums over the Fermi surface are at 300 K, without spin–orbit coupling. The plasma frequency is Drude's, unscreened. All electrons are taken to have one mean free path λ, which isn't calculated. Correlations that make electrons heavier are left out."], "structure": {"cell": {"a": 3.047, "c": 9.703}, "sites": [["Pd", "1a", 0, 0, 0], ["Ag", "2g", 0, 0, 0.3262], ["Zn", "1d", 0.5, 0.5, 0.5], ["Zn", "2h", 0.5, 0.5, 0.1526]], "relaxed_in": "r²SCAN", "starting_structure": "a calculated one from the Alexandria database"}, "values": {"plasma_frequency_eV": 8.29, "rms_fermi_velocity_1e5_m_per_s": 11.8, "resistivity_times_mean_free_path_1e-16_ohm_m2": 8.72, "lowest_plasma_frequency_eV": 7.9, "highest_plasma_frequency_eV": 8.48, "resistivity_times_mean_free_path_along_best_axis_1e-16_ohm_m2": 8.22, "resistivity_times_mean_free_path_along_worst_axis_1e-16_ohm_m2": 9.94}, "ground_state": {"method": "r²SCAN", "program": "dft", "energy_above_hull_meV_per_atom": 37, "magnetic_order": "none"}, "notes_on_the_results": {"notes": ["The plasma frequency is 8.48 eV in the ab plane and 7.90 along c, with a root mean square of 8.29. On their own k-mesh, these sums have 0.28 states per eV and atom at the Fermi level.", "The resistivity times λ is 8.22 × 10⁻¹⁶ Ω m² in the ab plane and 9.94 along c, with a harmonic mean of 8.72."]}, "run_times": {"this_property": ["r²SCAN single point with band energies, 5 runs (6 atoms, 486 k-points): from 12 s (bands at 90 k-points) to 28 s (bands at 320 k-points) on 4 vCPUs (AMD EPYC), summing to 93 s.", "r²SCAN single point with band energies, 2 runs (6 atoms, 486 k-points): 9 s (bands at 528 k-points) and 14 s (bands at 1,360 k-points) on 16 vCPUs.", "BoltzTraP2, band interpolation and Boltzmann transport, 4 runs (6 atoms, 6 bands): from 9 s (528 irreducible k-points) to 18 s (1,360 irreducible k-points) on 4 vCPUs (AMD EPYC), summing to 53 s.", "Together these used 16 vCPU-minutes."]}}